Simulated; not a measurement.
{"title": "AsHC(CH₃)₃* → AsH₂* + CH₂C(CH₃)₂(g), at the two atoms of one dimer (Si–AsHC(CH₃)₃ and Si–H) on otherwise H-covered Si(001)-2×1", "sort": "β-hydride elimination", "process": "epitaxy on Si from the vapour, or its doping, pretreatment or contamination", "equation": "AsHC(CH₃)₃* → AsH₂* + CH₂C(CH₃)₂(g)", "surface": "H-covered Si(001)-2×1: rows of dimers, eight to a cell. Each dangling bond bears H, except at the reacting site. The site is the two atoms of one dimer (Si and Si), of which the first bears AsHC(CH₃)₃ and the second H. In the equation, * marks a group on the surface.", "series": [{"series": "β-hydride elimination, as the reaction changes (crystal: Si; face: (001)-2×1; cover of the other sites: H; site: the two atoms of one dimer; other atom's group: H)", "what_changes": "the reaction", "here": "AsHC(CH₃)₃* → AsH₂* + CH₂C(CH₃)₂(g), at the two atoms of one dimer (Si–AsHC(CH₃)₃ and Si–H)"}, {"series": "β-hydride elimination, as the crystal changes (reaction: AsHC(CH₃)₃* → AsH₂* + CH₂C(CH₃)₂(g); face: (001)-2×1; cover of the other sites: H; site: the two atoms of one dimer; other atom's group: H)", "what_changes": "the crystal", "here": "Si, at the two atoms of one dimer (Si–AsHC(CH₃)₃ and Si–H)"}, {"series": "β-hydride elimination, as the top layers change (reaction: AsHC(CH₃)₃* → AsH₂* + CH₂C(CH₃)₂(g); crystal: Si; face: (001)-2×1; cover of the other sites: H; site: the two atoms of one dimer; other atom's group: H)", "what_changes": "the top layers", "here": "the crystal's own, at the two atoms of one dimer (Si–AsHC(CH₃)₃ and Si–H)"}], "method": {"slab": "The slab has 7 atomic layers, and was built at the bulk's r²SCAN+rVV10 lattice constants. Its lowest two layers are held, as is the underside's ending of H. The top's reconstruction and cover were chosen, and weren't tested against others. For this record DFT relaxed all but the 64 held atoms of the slab's 174 (Si₁₁₂AsC₄H₅₇), in a periodic cell of 15.37 by 15.37 Å at 90° (2.36 nm²) that is 27.5 Å high.", "dft": "Plane-wave PAW DFT in our DFT code, with a cutoff of 510 eV (around which the plane waves fade out), the single k-point (0.25, 0.25), Gaussian smearing of 0.02 eV and a dipole correction. Each gas is one molecule in a box, at the same cutoff. Structures were converged on r²SCAN+rVV10's own forces, to 0.03 eV/Å unless a doubt says otherwise, by our optimiser, in which a learned potential only chooses the next point. Each energy is then a single point with a search for lower electronic states, magnetic ones included. The values in HSE06-D3(BJ), rev-vdW-DF2 and RPBE are such single points on r²SCAN+rVV10's structures, and not those methods' own minima or saddles. RPBE has no dispersion term, so can put a state that dispersion binds, as it does a large adsorbed molecule, far too high.", "search": "Paths were searched with the potential PET-MAD (PET-MAD-S 1.6, learned from r²SCAN without spin), with D3(BJ) added. From 3 choices of reacting atoms it relaxed 323 poses with the bonds half made, tried to climb from 50 of them to saddles, and drove the bonds from 30 other starts, and found 11 paths, repeats included. 2 of the lowest paths were then tried in DFT. The record gives one that runs downhill from the gas if there is one, and otherwise the lowest, preferring those without side reactions. Each saddle has a negative curvature in DFT, and was followed down on both sides. A lower path, or another reaction altogether, may exist.", "clusters": "A value “on a cluster” is the slab's in HSE06-D3(BJ), plus the named method's less HSE06-D3(BJ)'s on C4H13AsSi, which is cut from each structure around the reacting atoms, with H on its 3 cut bonds. A gas is its own cluster. Those runs are our DFT code's, all-electron and scalar-relativistic, with the functionals in x2c-TZVPPall with added diffuse functions, and with no counterpoise correction. CCSD(T) is on restricted Hartree–Fock orbitals, with a frozen core and frozen natural orbitals, in x2c-TZVPPall, and MP2 adds the step to x2c-QZVPPall with diffuse functions, without extrapolating. Whatever the cluster leaves out, such as most of a molecule's binding by dispersion, stays the hybrid's. As a test of the cut, the change from r²SCAN+rVV10 to HSE06-D3(BJ) in the reaction energy differs by 0.03 eV between cluster and slab, or 3% of that value.", "zero_point_terms": "They are harmonic, from the vibrations of 16 atoms at and around the reacting bonds, with all the others held. Each is for r²SCAN+rVV10's own states, and needn't suit a method whose value is between others.", "warnings": "The optimiser's points go through the program's interface for dynamics, which can warn of a trajectory's energy whenever the search jumps to an unrelated structure. A real change of electronic state at a given structure shows against its single point, and is then listed as a doubt."}, "known_errors": ["Too few measurements were found to check this sort of step. Against 2 barriers to ethylene's leaving from ethyl groups on Si(001), with and without Ge, with zero-point terms added and the lowest of our mechanisms for each, r²SCAN+rVV10 was off by 0.06 eV on average (3% of their mean size), and too high in 1. On the same structures the error was 0.17 eV (9%) in HSE06-D3(BJ), 0.16 eV (8%) in rev-vdW-DF2, 0.59 eV (31%) in RPBE. Both references rest on desorption peaks with an assumed prefactor, and are uncertain by about 15%.", "In 94 random steps of this kind, a second search with two to four times the tries found a path more than 0.1 eV lower, or one with no barrier, in 6, where barriers averaged 1.0 eV. Six slower ones hadn't ended, and neither search can find a mechanism that wasn't among its routes.", "On our structures, mostly of non-metals, VASP's single points repeated 133 of r²SCAN+rVV10's barriers to 0.008 eV on average (1% of their mean size), and 159 reaction energies to 0.012 eV (1%). A finer k-mesh moved such values by under 0.01 eV on average (under 1%), and by 0.17 eV at most.", "Energies are electronic ones, extrapolated to no smearing, with no zero-point, thermal or entropy terms and no spin–orbit coupling. They hold for this slab and coverage, and the slab's size wasn't varied for this case."], "doubts": ["Some of these results are doubtful; see the notes after them."], "reacting_bonds": {"site_and_mechanism": "the group's β H atom goes to the As atom that bore the alkyl", "bonds_to_form": ["H168–As160"], "bonds_to_break": ["C166–H168", "As160–C161"], "bonds_free_to_break_or_stay": ["As160–C166"]}, "outcome": "One saddle was found on the path.", "values": [{"quantity": "barrier", "definition": "The energy of the saddle less that of the surface before the step.", "eV": {"r²SCAN+rVV10": 2.15, "CCSD(T) on a cluster": null, "HSE06-D3(BJ)": 2.26, "rev-vdW-DF2": 2.22, "RPBE": 1.68, "ωB97M-V on a cluster": null}, "agreement": "The slab's 3 methods with dispersion span 0.11 eV, or 5% of r²SCAN+rVV10's value.", "zero_point_term_to_add_eV": {"r²SCAN+rVV10": -0.23}}, {"quantity": "reverse barrier", "definition": "The energy of the saddle less that of the path's end.", "eV": {"r²SCAN+rVV10": 1.22, "CCSD(T) on a cluster": null, "HSE06-D3(BJ)": 1.3, "rev-vdW-DF2": 1.37, "RPBE": 1.37, "ωB97M-V on a cluster": null}, "agreement": "The slab's 3 methods with dispersion span 0.15 eV, or 12% of r²SCAN+rVV10's value.", "zero_point_term_to_add_eV": {"r²SCAN+rVV10": -0.08}}, {"quantity": "reaction energy", "definition": "The energy of the products apart less that of the surface before the step. It's negative where the step releases energy. The surface after was relaxed from this path's end, and may not be in its lowest form.", "eV": {"r²SCAN+rVV10": 1.14, "CCSD(T) on a cluster": 1.14, "HSE06-D3(BJ)": 1.21, "rev-vdW-DF2": 1.05, "RPBE": 0.2, "ωB97M-V on a cluster": 1.13}, "agreement": "The slab's 3 methods with dispersion agree on the sign, and span 0.16 eV, or 14% of r²SCAN+rVV10's value. RPBE, without dispersion, has the same sign as r²SCAN+rVV10.", "zero_point_term_to_add_eV": {"r²SCAN+rVV10": -0.19}}, {"quantity": "reaction energy before anything leaves", "definition": "The energy of the path's end less that of the surface before the step.", "eV": {"r²SCAN+rVV10": 0.93, "CCSD(T) on a cluster": 0.9, "HSE06-D3(BJ)": 0.96, "rev-vdW-DF2": 0.85, "RPBE": 0.31, "ωB97M-V on a cluster": 0.89}, "agreement": "The slab's 3 methods with dispersion agree on the sign, and span 0.11 eV, or 12% of r²SCAN+rVV10's value. RPBE, without dispersion, has the same sign as r²SCAN+rVV10.", "zero_point_term_to_add_eV": {"r²SCAN+rVV10": -0.15}}, {"quantity": "desorption energy of what leaves", "definition": "The energy of the products apart less that of the path's end. It includes the surface's relaxation afterwards, and no barrier to it was searched for.", "eV": {"r²SCAN+rVV10": 0.21, "CCSD(T) on a cluster": 0.24, "HSE06-D3(BJ)": 0.26, "rev-vdW-DF2": 0.2, "RPBE": -0.11, "ωB97M-V on a cluster": 0.24}, "agreement": "The slab's 3 methods with dispersion agree on the sign, and span 0.06 eV, or 29% of r²SCAN+rVV10's value. RPBE, without dispersion, has the opposite sign to r²SCAN+rVV10.", "zero_point_term_to_add_eV": {"r²SCAN+rVV10": -0.03}}], "rate_constants": {"about": "log₁₀ of rates in s⁻¹ over one saddle at one site, by harmonic transition-state theory. Each takes its method's energies, and r²SCAN+rVV10's quantum vibrations of the atoms that the zero-point terms cover, with those under 50 cm⁻¹ raised to that. The spread is that of the methods with dispersion. It isn't the whole error, since tunnelling, other paths, anharmonic motion and the other atoms' entropy are left out. None is given where a barrier is too low for the theory, or from a molecule that the method binds by under 3kT. They haven't been checked against measurements, and aren't rates of growth or etching.", "tables": [{"of": "From the surface before the step over the saddle.", "rates": [{"celsius": 400, "log10_per_second": {"r²SCAN+rVV10": 2.8, "HSE06-D3(BJ)": 2.0, "rev-vdW-DF2": 2.3, "RPBE": 6.4}, "spread_in_decades": 0.8}, {"celsius": 600, "log10_per_second": {"r²SCAN+rVV10": 6.4, "HSE06-D3(BJ)": 5.8, "rev-vdW-DF2": 6.0, "RPBE": 9.1}, "spread_in_decades": 0.6}, {"celsius": 800, "log10_per_second": {"r²SCAN+rVV10": 8.6, "HSE06-D3(BJ)": 8.1, "rev-vdW-DF2": 8.3, "RPBE": 10.9}, "spread_in_decades": 0.5}, {"celsius": 1000, "log10_per_second": {"r²SCAN+rVV10": 10.2, "HSE06-D3(BJ)": 9.7, "rev-vdW-DF2": 9.9, "RPBE": 12.0}, "spread_in_decades": 0.5}]}, {"of": "Backwards from the path's end over the saddle. The molecule can desorb instead, so this doesn't rank gases by how readily they react.", "rates": [{"celsius": 400, "log10_per_second": {"r²SCAN+rVV10": 6.2, "HSE06-D3(BJ)": 5.5, "rev-vdW-DF2": null, "RPBE": null}}]}]}, "notes": ["CCSD(T) on a cluster gave no energy for the saddle. A closed shell or a doublet on the cluster can't stand for the slab's spin.", "rev-vdW-DF2's values are less sure, since the program warned of the saddle (misaligned moment).", "RPBE's values are less sure, since the program warned of the saddle (misaligned moment).", "ωB97M-V on a cluster gave no energy for the saddle. A closed shell or a doublet on the cluster can't stand for the slab's spin."], "states": {"about": "All of these are r²SCAN+rVV10's, unless a key names another method. An atom's number is its place in the cell, and a bonded neighbour is any atom within about 1.3 times the sum of the covalent radii, which at a saddle can be a mere contact. Energies count from the surface before the step, with any arriving gas far away. An imaginary wavenumber is from DFT's curvature along a direction that the optimiser's model gave, so its size is a lower limit. Stiff vibrations are the harmonic ones above 1300 cm⁻¹, of the atoms around the reacting bonds alone. Bader's charges are left out where their basins were doubtful, and on a slab with covalent bonds between like atoms, where their signs can mislead. Löwdin's are on another scale, and are too positive by the electrons that their orbitals miss, as their mean shows. Atoms' moments are Hirshfeld's. A slab's gap and edges are those of the whole thin slab at its k-points, surface states and underside included, so they aren't the material's own. Those points omit Γ, so they can overstate even the slab's gap, and serve only to compare states. Where a molecule has no bound empty level, its LUMO is a state of its box. The dipole is the whole cell's, and is positive where its positive end is on top.", "in_order": [{"state": "the surface before the step", "is": "a minimum", "energy_eV": 0.0, "lengths_Å": {"H168–As160": 2.94, "C166–H168": 1.09, "As160–C161": 2.01, "As160–C166": 2.84}, "bonded_neighbours_Å": {"As160": "H174 1.52, C161 2.01, Si11 2.38", "C161": "C170 1.52, C166 1.53, C162 1.53, As160 2.01", "C166": "H168 1.09, H167 1.09, H169 1.09, C161 1.53", "H168": "C166 1.09"}, "loewdin_charges_e": {"As160": 0.15, "C161": -0.02, "C166": -0.45, "H168": 0.19, "mean of all atoms": 0.04}, "gap_eV": {"r²SCAN+rVV10": 1.97, "HSE06-D3(BJ)": 2.43}, "band_edges_from_the_vacuum_eV": {"r²SCAN+rVV10": {"highest_filled": -5.25, "lowest_empty": -3.28}, "HSE06-D3(BJ)": {"highest_filled": -5.51, "lowest_empty": -3.08}}, "dipole_e_Å": 0.36}, {"state": "the path's start", "is": "a minimum", "energy_eV": 0.01, "lengths_Å": {"H168–As160": 3.15, "C166–H168": 1.09, "As160–C161": 2.01, "As160–C166": 2.95}}, {"state": "the saddle", "is": "a saddle", "energy_eV": 2.15, "lengths_Å": {"H168–As160": 3.18, "C166–H168": 1.1, "As160–C161": 3.61, "As160–C166": 3.84}, "angles_deg": {"C166–H168–As160": 119, "C161–As160–H168": 36, "C166–As160–H168": 15}, "imaginary_wavenumber_per_cm": 896, "bonded_neighbours_Å": {"As160": "H174 1.53, Si11 2.35", "C161": "C166 1.49, C170 1.49, C162 1.49", "C166": "H169 1.09, H167 1.10, H168 1.10, C161 1.49", "H168": "C166 1.10"}, "loewdin_charges_e": {"As160": -0.01, "C161": 0.09, "C166": -0.45, "H168": 0.16, "mean of all atoms": 0.04}, "moments_muB": {"cell": 1.99, "As160": 0.76, "C161": 0.61}, "gap_eV": {"r²SCAN+rVV10": 0.07, "HSE06-D3(BJ)": 0.79}, "dipole_e_Å": 0.27}, {"state": "the path's end", "is": "a minimum", "energy_eV": 0.93, "lengths_Å": {"H168–As160": 1.52, "C166–H168": 3.0, "As160–C161": 4.01, "As160–C166": 4.49}, "bonded_neighbours_Å": {"As160": "H174 1.52, H168 1.52, Si11 2.38", "C161": "C166 1.33, C162 1.50, C170 1.50", "C166": "H167 1.08, H169 1.08, C161 1.33", "H168": "As160 1.52"}, "loewdin_charges_e": {"As160": 0.0, "C161": 0.1, "C166": -0.35, "H168": 0.03, "mean of all atoms": 0.04}, "gap_eV": {"r²SCAN+rVV10": 1.97, "HSE06-D3(BJ)": 2.42}, "dipole_e_Å": 0.33}, {"state": "the surface after the step", "is": "a minimum", "lengths_Å": {"H168–As160": 1.52}, "stiff_vibrations_per_cm": [2162, 2175], "bonded_neighbours_Å": {"As160": "H168 1.52, H174 1.52, Si11 2.38", "H168": "As160 1.52"}, "loewdin_charges_e": {"As160": 0.02, "H168": 0.03, "mean of all atoms": 0.04}, "gap_eV": {"r²SCAN+rVV10": 1.97, "HSE06-D3(BJ)": 2.42}, "band_edges_from_the_vacuum_eV": {"r²SCAN+rVV10": {"highest_filled": -5.35, "lowest_empty": -3.38}, "HSE06-D3(BJ)": {"highest_filled": -5.61, "lowest_empty": -3.18}}, "dipole_e_Å": 0.23}, {"state": "the leaving gas", "is": "a molecule of C₄H₈", "bonded_neighbours_Å": {"C161": "C166 1.33, C162 1.50, C170 1.50", "C166": "H169 1.08, H167 1.08, C161 1.33"}, "loewdin_charges_e": {"C161": 0.1, "C166": -0.36, "mean of all atoms": 0.04}, "homo_lumo_gap_eV": {"r²SCAN+rVV10": 5.8, "HSE06-D3(BJ)": 6.18}}]}, "structures": {"about": "Positions in Å of the reacting groups and the atoms that hold them, with the vacuum along +z. The slab is periodic in its plane, so two bonded atoms may be printed a cell apart. The minima and saddles are r²SCAN+rVV10's.", "the path's start": "Si11 8.37 7.72 15.02; As160 7.16 8.28 17.00; C161 7.32 6.69 18.23; C162 6.24 5.71 17.78; H163 5.24 6.16 17.88; H164 6.37 5.40 16.74; H165 6.27 4.81 18.40; C166 8.71 6.06 18.19; H167 8.74 5.19 18.85; H168 8.98 5.72 17.19; H169 9.47 6.77 18.52; C170 7.02 7.20 19.63; H171 7.00 6.36 20.33; H172 7.78 7.91 19.97; H173 6.04 7.70 19.68; H174 8.35 9.04 17.57", "the saddle": "Si11 8.38 7.69 14.99; As160 7.30 7.79 17.07; C161 8.76 5.58 19.52; C162 7.54 4.72 19.44; H163 6.99 4.71 20.38; H164 6.84 5.06 18.66; H165 7.80 3.68 19.19; C166 9.86 5.34 18.56; H167 10.13 4.28 18.51; H168 9.59 5.62 17.53; H169 10.76 5.91 18.81; C170 8.79 6.74 20.45; H171 8.16 6.58 21.32; H172 9.81 6.94 20.80; H173 8.44 7.67 19.98; H174 8.16 8.97 17.50", "the path's end": "Si11 8.40 7.69 14.98; As160 7.38 7.61 17.13; C161 8.46 4.65 19.61; C162 7.14 3.98 19.39; H163 6.69 3.70 20.35; H164 6.44 4.67 18.91; H165 7.23 3.09 18.77; C166 9.58 4.20 19.04; H167 9.58 3.32 18.40; H168 8.27 6.46 17.56; H169 10.54 4.69 19.19; C170 8.44 5.85 20.50; H171 8.12 5.57 21.51; H172 9.42 6.32 20.57; H173 7.72 6.59 20.14; H174 8.33 8.64 17.72"}, "notes_on_the_results": {"doubts": ["Another proposed path, which might be lower, came to nothing in DFT. It reacted in another way first.", "The total spin changes between the path's start and the saddle. The crossing between the spin states wasn't calculated, and may lie higher or slow the step.", "The total spin changes between the saddle and the path's end. The crossing between the spin states wasn't calculated, and may lie higher or slow the step.", "At the saddle none of the step's own bonds is clearly forming or breaking: each is either well beyond a bond's length or little changed by the unstable mode, in which C161 moves most. So it's either a very loose saddle or that of another motion on the way, such as a group's turning. Values that rest on it are this path's, and a better path may lie lower.", "The single point of the saddle has a force of 0.17 eV/Å, where the run that made its structure had 0.02."]}, "run_times": ["relaxations with the learned potential PET-MAD and D3(BJ) (174 atoms): 152 s on 8 vCPUs (AMD EPYC).", "search for the step's paths with the learned potential PET-MAD and D3(BJ), 2 runs (174 atoms): 5,835 to 8,748 s each on 16 vCPUs (AMD EPYC, Intel Xeon).", "r²SCAN+rVV10 relaxation in our DFT code, with the learned potential PET-MAD choosing the steps, 3 runs (162 to 174 atoms): 69 to 77 s each on 16 vCPUs (AMD EPYC).", "r²SCAN+rVV10 single point in our DFT code, with a search for lower electronic states, 9 runs (162 to 174 atoms): 106 to 961 s each on 16 vCPUs (AMD EPYC, Intel Xeon).", "r²SCAN+rVV10 search for saddles and their ends in our DFT code, with the learned potential PET-MAD choosing the steps, 3 runs (174 atoms): 6,676 to 21,178 s each on 16 vCPUs (AMD EPYC, Intel Xeon).", "search for the lowest product with the learned potential PET-MAD and D3(BJ) (174 atoms): 296 s on 16 vCPUs (Intel Xeon).", "r²SCAN+rVV10 relaxation of a molecule in our DFT code, with the learned potential PET-MAD choosing the steps, 2 runs (12 atoms): 55 to 153 s each on 8 vCPUs (Intel Xeon).", "r²SCAN+rVV10 single point of a molecule in our DFT code, with a search for lower electronic states, 2 runs (12 atoms): 49 to 94 s each on 8 vCPUs (AMD EPYC 9755, Intel Xeon).", "rev-vdW-DF2 single point of a molecule in our DFT code, with a search for lower electronic states, 2 runs (12 atoms): 18 to 100 s each on 8 vCPUs (AMD EPYC 9755, Intel Xeon).", "RPBE single point of a molecule in our DFT code, with a search for lower electronic states, 2 runs (12 atoms): 22 to 73 s each on 8 vCPUs (Intel Xeon).", "HSE06-D3(BJ) single point of a molecule in our DFT code, with a search for lower electronic states, 2 runs (12 atoms): 55 to 101 s each on 8 vCPUs (Intel Xeon).", "ωB97M-V single point of a molecule in our DFT code, with a search for lower electronic states (12 atoms): 137 s on 8 vCPUs (Intel Xeon).", "rev-vdW-DF2 single point in our DFT code, with a search for lower electronic states, 2 runs (162 to 174 atoms): 120 to 451 s each on 16 vCPUs (Intel Xeon).", "RPBE single point in our DFT code, with a search for lower electronic states, 2 runs (162 to 174 atoms): 285 to 323 s each on 16 vCPUs (Intel Xeon).", "HSE06-D3(BJ) single point in our DFT code, with a search for lower electronic states, 2 runs (162 to 174 atoms): 852 to 1,572 s each on 16 vCPUs (AMD EPYC, Intel Xeon).", "a run of our DFT code that needed more memory, 2 runs (162 to 174 atoms): 920 to 1,724 s each on 16 vCPUs (AMD EPYC, Intel Xeon).", "ωB97M-V single point in our DFT code, with a search for lower electronic states, 2 runs (162 to 174 atoms): 1,399 to 2,817 s each on 32 vCPUs (AMD EPYC 9755, Intel Xeon).", "r²SCAN+rVV10 force constants by finite differences in our DFT code, 5 runs (162 to 174 atoms): 301 to 12,018 s each on 16 vCPUs (AMD EPYC, AMD EPYC 9755, Intel Xeon 6975P-C).", "r²SCAN+rVV10 force constants by finite differences in our DFT code, 2 runs (12 atoms): 542 to 701 s each on 8 vCPUs (Intel Xeon).", "rev-vdW-DF2 single points on 3 structures in our DFT code, with a search for lower electronic states (174 atoms): 636 s on 16 vCPUs (Intel Xeon).", "RPBE single points on 3 structures in our DFT code, with a search for lower electronic states (174 atoms): 313 s on 16 vCPUs (AMD EPYC).", "HSE06-D3(BJ) single points on 3 structures in our DFT code, with a search for lower electronic states (174 atoms): 99 s on one H100.", "single points of a molecule or a capped cluster in HSE06-D3(BJ), ωB97M-V, r²SCAN+rVV10, in a triple-zeta basis, in our DFT code, 4 runs (7 to 19 atoms): 5 to 11 s each on 8 vCPUs (AMD EPYC).", "CCSD(T) of a molecule or a capped cluster in a triple-zeta basis, with MP2 in a quadruple-zeta one, in our DFT code, 2 runs (19 atoms): 41 to 75 s each on 16 vCPUs (AMD EPYC, Intel Xeon).", "CCSD(T) of a molecule or a capped cluster in a triple-zeta basis, with MP2 in a quadruple-zeta one, in our DFT code, 2 runs (7 to 12 atoms): 10 to 24 s each on 8 vCPUs (AMD EPYC)."]}